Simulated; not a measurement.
{"formula": "Mg2In3Ga2", "space_group": "P-1", "property": "plasma frequency and Fermi velocity", "method": {"name": "r²SCAN", "program": "The DFT code and BoltzTraP2 26.3.1", "known_error": "In our tests on 28 metals, its plasma frequencies missed the measured ones by 13% in the median and were mostly too high, most of all in the magnets Fe and FeSn, at 1.7 and 2.6 times the measured."}, "notes": ["BoltzTraP2 interpolated the bands from 5416 irreducible k-points. The sums over the Fermi surface are at 300 K, without spin–orbit coupling. The plasma frequency is Drude's, unscreened. All electrons are taken to have one mean free path λ, which isn't calculated. Correlations that make electrons heavier are left out."], "caution": "The crystal's structure or ground state is in some doubt; see the notes after the results.", "structure": {"cell": {"a": 5.279, "b": 5.804, "c": 5.525, "alpha": 104.04, "beta": 101, "gamma": 75.87}, "sites": [["Mg", "2i", 0.5136, 0.8002, 0.7196], ["In", "1a", 0, 0, 0], ["In", "2i", 0.0245, 0.2776, 0.6007], ["Ga", "2i", 0.4464, 0.6779, 0.1807]], "relaxed_in": "r²SCAN", "starting_structure": "a calculated one from the Alexandria database"}, "values": {"plasma_frequency_eV": 5.88, "rms_fermi_velocity_1e5_m_per_s": 9.75, "resistivity_times_mean_free_path_1e-16_ohm_m2": 14.9, "lowest_plasma_frequency_eV": 4.73, "highest_plasma_frequency_eV": 6.43, "resistivity_times_mean_free_path_along_best_axis_1e-16_ohm_m2": 13.1, "resistivity_times_mean_free_path_along_worst_axis_1e-16_ohm_m2": 20.3}, "ground_state": {"method": "r²SCAN", "program": "dft", "energy_above_hull_meV_per_atom": 69, "magnetic_order": "none"}, "notes_on_the_results": {"notes": ["The plasma frequency is 6.43 eV at 11° from [10−1], 6.33 at 17° from [1−11] and 4.73 at 20° from [111], with a root mean square of 5.88. On their own k-mesh, these sums have 0.31 states per eV and atom at the Fermi level.", "The resistivity times λ is 13.1 × 10⁻¹⁶ Ω m² at 23° from a, 13.4 at 18° from [01−1] and 20.3 at 18° from [111], with a harmonic mean of 14.9.", "The remaining notes are on the crystal's structure and ground state.", "The crystal's relaxation moved far from the starting structure."]}, "run_times": {"this_property": ["r²SCAN single point with band energies, 8 runs (7 atoms, 324 k-points): from 11 s (bands at 716 k-points) to 35 s (bands at 2,708 k-points) on 16 vCPUs (AMD EPYC), summing to 2.8 min.", "BoltzTraP2, band interpolation and Boltzmann transport, 3 runs (7 atoms, 5 bands): from 12 s (253 irreducible k-points) to 21 s (1,906 irreducible k-points) on 4 vCPUs (Intel Xeon), summing to 45 s.", "BoltzTraP2, band interpolation and Boltzmann transport (7 atoms, 5 bands, 5,416 irreducible k-points): 65 s on 32 vCPUs (Intel Xeon).", "Together these used 82 vCPU-minutes."]}}